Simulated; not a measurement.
{"formula": "HgV4Cl8", "space_group": "C2/m", "property": "magnetic ground state among collinear orders", "method": {"name": "r²SCAN+U (U = 1 eV on V)", "program": "dft", "known_error": "On oxides and halides with a U in our tests, it told rightly whether a magnet has a net moment or is an antiferromagnet in 158 of 184, missed measured ordered moments by 0.3 μB on average, and gave an order to 10 of 11 that really have none. Its competing phases and elements may have used any of our builds. Put on one zero, their energies agreed within 0.13 meV per atom in nine of ten, but about one magnetic run in fifty ended in another state."}, "notes": ["The moments are spins alone, and a site's is that within a sphere whose radius is about 0.4 of its atom's shortest bond.", "A label such as V1 counts that element's sites, in the structure's order.", "The values with spin–orbit coupling rest on a further run, with no atom moved and the spins started along c. All the others leave it out.", "In our tests on five chlorides and bromides, the gap in r²SCAN with a U was up to 1.5 eV too narrow."], "caution": "Some of these results are doubtful; see the notes after them.", "values": {"magnetic_order": "antiferromagnetic", "kind_of_order_is_decided_in_this_method": true, "net_moment_μB_per_formula_unit": 0.0, "site_moments_μB": {"V1": [2.49, -2.49], "V2": [2.49, -2.49]}, "with_spin_orbit": {"sizes_of_spin_moments_μB": {"V": 2.49}}, "without_it_on_the_same_k_points": {"sizes_of_spin_moments_μB": {"V": 2.49}}, "list_of_orders": [{"order": "the ground state's order (spins opposed in all of the V2–V2 pairs at 3.69 Å, half at 3.71 Å, half of the V1–V2 pairs at 4.55 Å, all of the V1–V1 pairs at 5.72 Å, none of the V1–V2 pairs at 6.34 Å and none at 6.83 Å)", "energy_meV_per_magnetic_atom": -5.3}, {"order": "spins opposed in all of the V2–V2 pairs at 3.69 Å, half at 3.71 Å, half of the V1–V2 pairs at 4.55 Å, all of the V1–V1 pairs at 5.72 Å, none of the V1–V2 pairs at 6.34 Å and all at 6.83 Å", "energy_meV_per_magnetic_atom": -5.3}, {"order": "spins opposed in all of the V2–V2 pairs at 3.69 Å, half at 3.71 Å, half of the V1–V2 pairs at 4.55 Å, all of the V1–V1 pairs at 5.72 Å, all of the V1–V2 pairs at 6.34 Å and none at 6.83 Å", "energy_meV_per_magnetic_atom": -5.2}, {"order": "parallel spins", "energy_meV_per_magnetic_atom": 0}]}, "structure": {"cell": {"a": 17.772, "b": 3.638, "c": 12.258, "beta": 131.07}, "sites": [["Hg", "2a", 0, 0, 0], ["V", "4i", 0.1479, 0, 0.4703], ["V", "4i", 0.3358, 0, 0.1731], ["Cl", "4i", 0.0393, 0, 0.7348], ["Cl", "4i", 0.2917, 0, 0.9313], ["Cl", "4i", 0.3349, 0, 0.6529], ["Cl", "4i", 0.3648, 0, 0.4038]], "relaxed_in": "r²SCAN+U (U = 1 eV on V)", "starting_structure": "a calculated one from the Alexandria database"}, "ground_state": {"method": "r²SCAN+U", "program": "dft", "energy_above_hull_meV_per_atom": 41}, "notes_on_the_results": {"notes": ["By their coarse meshes of k-points, the list's energies can be several meV off.", "Spins are opposed in all of the V1–V1 pairs at 3.64 Å and in all of the V2–V2 pairs at 3.64 Å.", "This is the lowest state found from 27 collinear starts. The list's distances and energies, per V, are from rougher runs with fewer k-points, on the structure relaxed from parallel spins. With the two compared states relaxed and with the full k-points, this state lies 9.6 meV per V below parallel spins. The list leaves out further states, from −5.1 up.", "In its magnetic order, a distortion strains the crystal by up to 0.3% and shifts atoms by up to 0.02 Å, which is averaged out in the structure that is given."]}}